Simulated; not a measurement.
{"formula": "Cu2ZrTe3", "space_group": "C2/m", "property": "point defect", "of": {"defect": "interstitial Te"}, "method": {"name": "r²SCAN+rVV10 supercell at one k-point, searched from several starting structures in PBEsol, corrected for its size, and set against HSE06's band edges", "program": "VASP 6.6.1, with our DFT code for the band edges and the permittivity, and pydefect 0.10.1 for the correction", "known_error": "This sort of defect wasn't checked systematically, but donors' levels deeper than 0.1 eV were 0.4 eV from measured ones on average, and anion vacancies' 0.6 eV; formation energies were 0.5 eV off for Schottky and Frenkel pairs, nearly all in halides, and a like calculation of neutral oxygen vacancies was 0.8 eV off; those tests had no host whose gap r²SCAN closes."}, "notes": ["Charges from 0 to −2 were calculated, in a supercell of 48 atoms whose images lie 10.9 Å apart. There, at one mean-value k-point, away from Γ, VASP relaxed nine defect structures with PBEsol, and then, with r²SCAN+rVV10, the best at each charge that the defect held. A relaxation stops, often at its first step in the second functional, once it is predicted to gain under 4 meV more in the first or 8 meV in the second, and that gain is counted. One that runs out of steps may have up to 50 meV left. The size correction (after Kumagai and Oba) uses a static permittivity of 11 to 21 by axis, from our DFT code's perturbation theory with r²SCAN. That functional gives this crystal next to no gap, so the permittivity is a rough one, from a coarse k-mesh that avoids the points of high symmetry, and with the response to a field in HSE06.", "The remaining notes are on the crystal's structure and ground state.", "r²SCAN+rVV10 puts Cu's and Ag's filled d levels too high, so such a compound's gap is typically 0.6 to 1.1 eV too narrow, and can close."], "caution": "Some of these results are doubtful; see the notes after them.", "structure": {"cell": {"a": 20.375, "b": 4.062, "c": 7.289, "beta": 98.83}, "sites": [["Cu", "4i", 0.0487, 0, 0.1482], ["Cu", "4i", 0.2857, 0, 0.576], ["Zr", "4i", 0.3539, 0, 0.9493], ["Te", "4i", 0.079, 0, 0.8171], ["Te", "4i", 0.2499, 0, 0.2204], ["Te", "4i", 0.4154, 0, 0.6372]], "relaxed_in": "r²SCAN+rVV10", "starting_structure": "a calculated one from the Materials Project"}, "values": {"host_band_gap_eV": 0.3, "stable_charges": [0], "further_charges_may_be_stable": true, "transition_levels": [], "formation_energy_with_fermi_level_at_valence_band_top_eV": {"0": 1.66}, "formation_energy_with_fermi_level_in_mid_gap_eV": 1.66, "growth_for_these_energies": {"favours_the_defect": "most", "chemical_potentials_from_elements_at_0_K_eV": {"Te": -0.04}, "in_equilibrium_with": ["solid Cu₅Te₄ from our own calculations", "solid ZrTe₅ from the Materials Project"]}, "opposite_growth": {"chemical_potentials_from_elements_at_0_K_eV": {"Te": -0.4}, "in_equilibrium_with": ["elemental Cu", "solid ZrTe₂ from the Materials Project"], "adds_to_formation_energy_eV": 0.36}}, "ground_state": {"method": "r²SCAN+rVV10", "program": "our DFT code", "energy_above_hull_meV_per_atom": 0, "magnetic_order": "none"}, "notes_on_the_results": {"notes": ["Aligned by the mean electrostatic potential, HSE06's valence-band top lies 0.29 eV below r²SCAN+rVV10's, and its conduction-band bottom 0.02 eV above r²SCAN+rVV10's, whose bands overlap by 0.01 eV with the supercell's settings. Since its bands meet or nearly do, r²SCAN+rVV10's edges needn't be the same states as HSE06's, so whatever rests on them is rough. Spin–orbit coupling is left out, and may narrow that gap by up to a few tenths of an eV. Unless it is said below, a deep level stays put while those edges move, so its depth changes by that edge's shift.", "The defect is neutral at every Fermi level, with no level in the gap.", "At a charge of 0, it has 2 Cu at 2.52 to 2.75 Å, 2 Zr at 2.77 to 2.81 Å and 1 Te at 2.77 Å, and one Cu atom has moved 2.0 Å away from it.", "From its element at 0 K, whatever else that would form, it costs 0.04 eV less.", "No run was made at a positive charge, since the search stops where PBEsol shows no level of the defect's own for more holes, so such a state isn't ruled out.", "With the Fermi level at the valence-band top, the formation energy is 4.61 eV at a charge of −2. By these runs that charge is never stable, and in a larger cell the defect may not keep it.", "Only its likeliest places were calculated, so a lower one may have been missed. At a charge of 0 it has pushed one Cu so far that it may have taken that atom's site, and left that atom as the interstitial. The two may then cost less apart. Only the nearest neighbours are listed, so longer bonds may be left out."]}, "run_times": {"this_property": ["Our DFT code, r²SCAN single point (12 atoms, 36 k-points): 10 s on 4 vCPUs (AMD EPYC).", "Our DFT code, r²SCAN single point (12 atoms, 360 k-points): 16 s on 16 vCPUs (AMD EPYC).", "Our DFT code, r²SCAN single point with band energies, 3 runs (12 atoms, 160 k-points): from 10 s (bands at 21 k-points) to 22 s (bands at 233 k-points) on 16 vCPUs (AMD EPYC), summing to 43 s.", "Our DFT code, r²SCAN single point with band energies (12 atoms, 80 k-points, bands at 4 k-points): 20 s on 4 vCPUs (AMD EPYC).", "Our DFT code, HSE06 single point with band energies, 4 runs (12 atoms, 64 k-points): from 6.2 min (bands at 3 k-points) to 8.2 min (bands at 11 k-points) on 16 vCPUs (AMD EPYC), summing to 30 min.", "Our DFT code, HSE06 single point (12 atoms, 64 k-points): 3.6 min on 16 vCPUs (AMD EPYC).", "Our DFT code, r²SCAN DFPT permittivity and Born charges with their ground state, stopped by an error (12 atoms, 36 k-points): 4.5 min on 16 vCPUs (AMD EPYC).", "Our DFT code, HSE06 DFPT permittivity and Born charges with their ground state (12 atoms, 36 k-points): 46 min on 32 vCPUs (AMD EPYC).", "Our DFT code, r²SCAN DFPT Γ-point phonons with their ground state (12 atoms, 36 k-points): 19 min on 16 vCPUs (AMD EPYC).", "pydefect, finite-size charge corrections, 5 runs: 2 to 3 s each on 4 vCPUs (AMD EPYC), summing to 14 s.", "Its runs, timed or not, include those on the perfect crystal, and any on an element, but not those behind its hull of competing phases."]}}